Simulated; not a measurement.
{"formula": "Fe2CoGa", "space_group": "P4/mmm", "property": "relaxed structure and formation energy", "method": {"name": "r²SCAN", "program": "dft", "known_error": "On magnetic metals in our tests, it missed measured formation enthalpies by 0.08 eV per atom and volumes by 2% on average. Its competing phases and elements may have used one too. Put on one zero, their energies agreed within 0.13 meV per atom in nine of ten, but about one magnetic run in fifty ended in another state."}, "notes": ["A learned potential took the relaxation's first steps, and DFT finished it. No distortion of lower symmetry was looked for, except any that an order of spins or orbitals brings, so the crystal may be unstable against one.", "The hull is built from a list of measured and predicted phases of these elements, in the same method. Most of those were relaxed by a learned potential and then loosely by DFT, which in a few left the potential's cell as it was.", "In our tests the cohesive energies of 22 transition metals missed by 0.4 eV per atom on average, and a compound carries its elements' errors in proportion.", "The states at the Fermi level are averaged over about 0.1 eV.", "The formation energy is relative to ferromagnetic bcc Fe, ferromagnetic fcc Co (lower in r²SCAN than its usual form) and α-Ga.", "r²SCAN puts the magnetic metals Cr, Fe and Co too low in energy beside many of their compounds, so one that has been made can seem unstable, most of all where that element is among its competing phases. In our tests, the formation energies of CoSb, Co₂P, Zr₂Co, HfCo₂, FeGe, FeSi and Cr₃Si lay about 0.1 to 0.2 eV per atom above measured ones, but those of Pt's alloys with Cr or Fe (CrPt₃, FePt, FePt₃ and Fe₃Pt) lay about as far below.", "r²SCAN can give a metal moments that are too large, or that the real one lacks, and can choose the wrong order."], "structure": {"cell": {"a": 3.6, "c": 3.711}, "sites": [["Fe", "2e", 0, 0.5, 0.5], ["Co", "1a", 0, 0, 0], ["Ga", "1c", 0.5, 0.5, 0]], "relaxed_in": "r²SCAN", "before_relaxation": {"source": "a calculated one from the Alexandria database", "space_group": "P4/mmm", "cell": {"a": 3.577, "c": 3.751}, "sites": [["Fe", "2e", 0, 0.5, 0.5], ["Co", "1a", 0, 0, 0], ["Ga", "1c", 0.5, 0.5, 0]]}}, "values": {"formation_energy_eV_per_atom": -0.136, "energy_above_hull_meV_per_atom": 53, "cohesive_energy_eV_per_atom": 4.36, "band_gap_eV": 0.0, "states_at_fermi_level_per_eV_per_atom": 0.43, "unenhanced_sommerfeld_coefficient_mJ_per_K2_per_mol_of_atoms": 1.02, "density_g_per_cm3": 8.3, "volume_Å3_per_atom": 12.02, "magnetic_order": "ferromagnetic", "kind_of_order_is_decided_in_this_method": true, "net_moment_μB_per_formula_unit": 6.87, "dimensions_of_bonding": 3, "is_polar": false, "nearest_neighbours_Å": {"Co–Ga": 2.55, "Fe–Fe": 2.55}, "neighbours": {"Fe": "4 Fe at 2.55 Å, 4 Co at 2.59 Å and 4 Ga at 2.59 Å [cuboctahedron]", "Co": "4 Ga at 2.55 Å and 8 Fe at 2.59 Å [cuboctahedron]", "Ga": "4 Co at 2.55 Å and 8 Fe at 2.59 Å [cuboctahedron]"}, "shortest_distances_of_other_pairs_Å": {"Co–Co": 3.6, "Ga–Ga": 3.6}, "lowest_mixture_of_other_formulas": [{"formula": "Fe3Ga", "space_group": "Pm-3m", "share_of_atoms": 0.5, "formation_energy_eV_per_atom": -0.126, "structure_is_from": "the Materials Project"}, {"formula": "Co2FeGa", "space_group": "Fm-3m", "share_of_atoms": 0.5, "formation_energy_eV_per_atom": -0.252, "structure_is_from": "the Materials Project"}], "energy_above_that_mixture_meV_per_atom": 53}, "measured": ["Measured on Fe2CoGa (L2_1, Fm-3m): saturation moment per atom 1.27 μB.", "Measured on GaFe2Co (Fm-3m): volume 11.99 Å³/atom (diffraction)."], "notes_on_the_results": {"notes": ["Another structure of this formula, one from the Materials Project in space group F-43m, lies 16 meV per atom above the crystal."]}, "run_times": {"relaxation_and_ground_state": ["The learned potential PET-OMat, first guess at the structure, which DFT may not use (4 atoms): 9 s on 4 vCPUs (AMD EPYC).", "r²SCAN single point, 14 runs: from 6 s (4 atoms, 192 k-points, spin-polarised) to 32 s (8 atoms, 968 k-points, spin-polarised) on 4 vCPUs (AMD EPYC), summing to 3.1 min.", "r²SCAN single point, 2 runs (16 atoms, spin-polarised): 15 s (256 k-points, light settings) and 34 s (500 k-points) on 16 vCPUs (AMD EPYC).", "r²SCAN relaxation (4 atoms, 768 k-points, spin-polarised, 6 steps): 17 s on 4 vCPUs (AMD EPYC).", "r²SCAN relaxation, 5 runs (spin-polarised): from 10 s (4 atoms, 768 k-points, 8 steps) to 38 s (16 atoms, 240 k-points, 8 steps) on 16 vCPUs (AMD EPYC), summing to 99 s.", "r²SCAN single point (8 atoms, 320 k-points, spin-polarised, light settings): 2.9 min on 4 vCPUs (AMD EPYC).", "r²SCAN single point with band energies (4 atoms, 4,312 k-points, bands at 382 k-points, spin-polarised): 10 s on 16 vCPUs (AMD EPYC).", "Together these used 68 vCPU-minutes."]}}